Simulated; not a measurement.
{"formula": "Ba3SrCo4O12", "space_group": "Pm", "property": "band gap and magnetic moments under pressure", "method": {"name": "r²SCAN+U (U = 2.3 eV on Co), from cells of slightly less and more volume with the shape and atoms relaxed, at 0 K", "program": "dft", "known_error": "In our tests of r²SCAN on nine mostly stiff crystals without moments, the gap's dE/d ln V was on average 1.0 eV from the measured one and its dE/dP 7 meV per GPa, though a soft crystal's error per GPa can be many times that, and those tests say nothing of a magnet's slopes."}, "notes": ["The remaining notes are on the crystal's structure and ground state.", "In our tests on oxides, the gap in r²SCAN with a U missed measured ones by 0.5 eV on average, and was about as often too wide as too narrow.", "r²SCAN+U can choose the wrong magnetic order, or give one to a crystal that really has none."], "caution": "Some of these results are doubtful; see the notes after them.", "values": {"gap_slope_with_pressure_meV_per_GPa": null, "gap_slope_with_log_volume_eV": null, "least_direct_gap_slope_with_log_volume_eV": null, "log_moment_slope_with_log_volume": null, "hydrostatic_bulk_modulus_GPa": null}, "structure": {"cell": {"a": 4.779, "b": 5.621, "c": 9.696, "beta": 91.48}, "sites": [["Ba", "1a", 0, 0, 0], ["Ba", "1a", 0.497, 0, 0.6678], ["Ba", "1b", 0.5079, 0.5, 0.1692], ["Sr", "1b", 0.9925, 0.5, 0.5022], ["Co", "1a", 0.3073, 0, 0.337], ["Co", "1a", 0.8069, 0, 0.3377], ["Co", "1b", 0.2048, 0.5, 0.8302], ["Co", "1b", 0.7043, 0.5, 0.8294], ["O", "1a", 0.0651, 0, 0.4866], ["O", "1a", 0.5493, 0, 0.1862], ["O", "1b", 0.4415, 0.5, 0.6792], ["O", "1b", 0.9601, 0.5, 0.9801], ["O", "2c", 0.0536, 0.2238, 0.265], ["O", "2c", 0.4584, 0.2794, 0.9057], ["O", "2c", 0.5647, 0.2225, 0.4114], ["O", "2c", 0.9507, 0.2811, 0.7533]], "relaxed_in": "r²SCAN+U (U = 2.3 eV on Co)", "starting_structure": "a calculated one from the Alexandria database"}, "ground_state": {"method": "r²SCAN+U", "program": "dft", "energy_above_hull_meV_per_atom": 9, "band_gap_eV": 1.48, "magnetic_order": "antiferromagnetic", "kind_of_order_is_decided_in_this_method": false}, "notes_on_the_results": {"notes": ["Those differ slightly, which adds to the error of any difference between the runs, and can by itself fail a check.", "Under pressure the cell's shape doesn't follow smoothly, so the numbers that follow may be far off, and don't count as results. With 2% less and more volume (steps of 0.02 in ln V), and the shape and atoms relaxed, in the same magnetic order, the pressure changes by +2.08 and −1.47 GPa, which is a bulk modulus of 88.8 GPa. Each 1% of volume changes a by 0.23%, b by 0.39% and c by 0.37%, and the angles too. The r²SCAN+U gap changes by +69 meV when squeezed and by +210 meV when stretched. Those make no single slope, as the bottom of the conduction bands moves to another k-point when squeezed. The squeezed side alone gives a dE/d ln V of −3.45 eV and the stretched side 10.50, and neither counts as a result. The least direct gap is given no slope, since the cell folds the bands of a smaller one. The integral of the spin density's size, which is 0.26 μB per atom, changes by −3.85% when squeezed and by −2.10% when stretched. Those make no single slope, as where the spin state changes. The squeezed side alone gives a d ln m/d ln V of 1.93 and the stretched side −1.05, and neither counts as a result.", "Its elastic constants didn't settle whether the structure is mechanically stable, and these results are for it with its symmetry kept.", "The remaining notes are on the crystal's structure and ground state.", "The magnetic order is undecided, since the lowest states are too close to rank with confidence.", "The gap depends on the order: in r²SCAN+U and on the same k-points, another state, with a net moment of 4.0 μB per formula unit, has a gap that is 0.10 eV narrower."]}, "run_times": {"this_property": ["r²SCAN+U relaxation in a fixed cell, 10 runs (40 atoms, 72 k-points, spin-polarised): from 2.8 min (2 steps) to 32 min (21 steps) on 16 vCPUs (AMD EPYC), summing to 2.1 h.", "r²SCAN+U relaxation in a fixed cell, with its SCF unconverged (40 atoms, 72 k-points, spin-polarised, 12 steps): 76 min on 16 vCPUs (AMD EPYC).", "r²SCAN+U relaxation in a fixed cell (40 atoms, 72 k-points, spin-polarised, 20 steps): 2.0 h on 32 vCPUs (AMD EPYC).", "r²SCAN+U single point with band energies, 3 runs (40 atoms, 72 k-points, spin-polarised): from 1.9 min (bands at 35 k-points) to 2.6 min (bands at 36 k-points) on 16 vCPUs (AMD EPYC), summing to 7.0 min.", "Together these used 120 vCPU-hours."]}}